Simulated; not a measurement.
{"formula": "Pt5InBi", "space_group": "P4/mmm", "property": "plasma frequency and Fermi velocity", "method": {"name": "r²SCAN", "program": "The DFT code and BoltzTraP2 26.3.1", "known_error": "In our tests on 28 metals, its plasma frequencies missed the measured ones by 13% in the median and were mostly too high, most of all in the magnets Fe and FeSn, at 1.7 and 2.6 times the measured."}, "notes": ["BoltzTraP2 interpolated the bands from 6624 irreducible k-points. The sums over the Fermi surface are at 300 K, without spin–orbit coupling. The plasma frequency is Drude's, unscreened. All electrons are taken to have one mean free path λ, which isn't calculated. Correlations that make electrons heavier are left out."], "structure": {"cell": {"a": 4.022, "c": 7.87}, "sites": [["Pt", "1a", 0, 0, 0], ["Pt", "4i", 0, 0.5, 0.2524], ["In", "1c", 0.5, 0.5, 0], ["Bi", "1b", 0, 0, 0.5]], "relaxed_in": "r²SCAN", "starting_structure": "a calculated one from the Alexandria database"}, "values": {"plasma_frequency_eV": 3.2, "rms_fermi_velocity_1e5_m_per_s": 4.81, "resistivity_times_mean_free_path_1e-16_ohm_m2": 26.3, "lowest_plasma_frequency_eV": 3.08, "highest_plasma_frequency_eV": 3.43, "resistivity_times_mean_free_path_along_best_axis_1e-16_ohm_m2": 25.1, "resistivity_times_mean_free_path_along_worst_axis_1e-16_ohm_m2": 26.9}, "ground_state": {"method": "r²SCAN", "program": "dft", "energy_above_hull_meV_per_atom": 56, "magnetic_order": "none"}, "notes_on_the_results": {"notes": ["The plasma frequency is 3.08 eV in the ab plane and 3.43 along c, with a root mean square of 3.20. On their own k-mesh, these sums have 0.31 states per eV and atom at the Fermi level.", "The resistivity times λ is 26.9 × 10⁻¹⁶ Ω m² in the ab plane and 25.1 along c, with a harmonic mean of 26.3."]}, "run_times": {"this_property": ["r²SCAN single point with band energies, 2 runs (7 atoms, 384 k-points): 17 s (bands at 65 k-points) and 18 s (bands at 160 k-points) on 4 vCPUs (AMD EPYC).", "r²SCAN single point with band energies, 14 runs (7 atoms, 384 k-points): from 8 s (bands at 320 k-points) to 20 s (bands at 1,325 k-points) on 16 vCPUs, summing to 3.3 min.", "BoltzTraP2, band interpolation and Boltzmann transport, 5 runs (7 atoms, 5 bands): from 7 s (65 irreducible k-points) to 47 s (2,465 irreducible k-points) on 4 vCPUs (Intel Xeon), summing to 84 s.", "BoltzTraP2, band interpolation and Boltzmann transport (7 atoms, 5 bands, 6,624 irreducible k-points): 3.5 min on 32 vCPUs (Intel Xeon).", "Together these used 2.9 vCPU-hours."]}}